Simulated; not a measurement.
{"formula": "Ag2SnTe2Se", "space_group": "Cmc2_1", "property": "point defect", "of": {"defect": "Dy on Ag's site"}, "method": {"name": "r²SCAN+rVV10 supercell at one k-point, searched from several starting structures in PBEsol, corrected for its size, and set against HSE06's band edges, with the 4f electrons of Dy held in the core, as many as Dy³⁺ has", "program": "VASP 6.6.1, with our DFT code for the band edges and the permittivity, and pydefect 0.10.1 for the correction", "known_error": "This sort of defect wasn't checked systematically, but donors' levels deeper than 0.1 eV were 0.4 eV from measured ones on average, and anion vacancies' 0.6 eV; any level at which the 4f shell of Dy gains or loses an electron is missing, and so is any charge that needs one; formation energies were 0.5 eV off for Schottky and Frenkel pairs, nearly all in halides, and a like calculation of neutral oxygen vacancies was 0.8 eV off."}, "notes": ["Only the nearest neighbours are listed, so longer bonds may be left out.", "The remaining notes are on the crystal's structure and ground state.", "The ground state's two gaps alone don't show whether spin–orbit coupling has inverted the bands.", "r²SCAN+rVV10 puts Cu's and Ag's filled d levels too high, so such a compound's gap is typically 0.6 to 1.1 eV too narrow, and can close."], "caution": "Some of these results are doubtful; see the notes after them.", "structure": {"cell": {"a": 13.449, "b": 7.629, "c": 7.246}, "sites": [["Ag", "8b", 0.1559, 0.1683, 0], ["Sn", "4a", 0, 0.3402, 0.494], ["Te", "8b", 0.1681, 0.1746, 0.379], ["Se", "4a", 0, 0.3385, 0.8631]], "relaxed_in": "r²SCAN+rVV10", "starting_structure": "a calculated one from the Alexandria database"}, "values": {"stable_charges": null, "transition_levels": null, "formation_energy_with_fermi_level_at_valence_band_top_eV": null, "formation_energy_with_fermi_level_in_mid_gap_eV": null}, "ground_state": {"method": "r²SCAN+rVV10", "program": "our DFT code", "energy_above_hull_meV_per_atom": 58, "magnetic_order": "none"}, "notes_on_the_results": {"notes": ["Charges from +2 to 0 were calculated, in a supercell of 48 atoms whose images lie 10.5 Å apart. There, at one mean-value k-point, away from Γ, VASP relaxed ten defect structures with PBEsol, and then, with r²SCAN+rVV10, the best at each charge that the defect held. A relaxation stops, often at its first step in the second functional, once it is predicted to gain under 4 meV more in the first or 8 meV in the second, and that gain is counted. One that runs out of steps may have up to 50 meV left. The size correction (after Kumagai and Oba) uses a static permittivity of 12.0 to 14.3 by axis, from our DFT code's perturbation theory with r²SCAN. That functional gives this crystal a direct gap of only 0.20 eV, so the permittivity is a rough one, from a coarse k-mesh that avoids the points of high symmetry.", "The band edges are HSE06's, by our DFT code, 0.5 eV apart. Aligned by the mean electrostatic potential, HSE06's valence-band top lies 0.27 eV below r²SCAN+rVV10's, and its conduction-band bottom 0.11 eV above r²SCAN+rVV10's, whose gap is 0.15 eV with the supercell's settings. These values leave out spin–orbit coupling, which narrows the ground state's gap by 0.09 eV. Unless it is said below, a deep level stays put while those edges move, so its depth changes by that edge's shift.", "The defect's levels aren't settled, since at a charge of 0 the whole cell rearranged. Started from the same rearrangement, the perfect supercell gains nothing that matters in PBEsol, so the rearrangement is the defect's own, and reaches too far for this cell.", "The study goes on without counting those runs of the defect, so none of the numbers below is settled. That leaves no calculated state at a charge of 0, though one there may be stable. It may lie far lower, so any formation energy below may be far too high, and any charge beyond those that were calculated is a guess. As the Fermi level rises through the gap, the defect's charge goes from +2 to +1, then 0. (+2/+1) lies 0.32 eV above the valence-band top and 0.21 eV below the conduction-band bottom. (+1/0) isn't settled: at a charge of 0, a state that holds its electron may be missing. It isn't known whether the defect can turn negative.", "At a charge of +2, it has 1 Se at 2.80 Å and 4 Te at 2.92 to 3.26 Å, where Ag had 1 Se at 2.66 Å and 3 Te at 2.75 to 2.79 Å, and lies 1.0 Å off the site. At a charge of +1, with one unpaired electron and 58% of the atoms' spin on one Sn, one Se and two Te, it has 1 Se at 2.80 Å and 4 Te at 2.94 to 3.19 Å, where Ag had 1 Se at 2.66 Å and 3 Te at 2.75 to 2.79 Å, and lies 1.0 Å off the site.", "Formation energy, not settled: 1.96 eV with the Fermi level in mid-gap (1.42 eV at the valence-band top and 2.27 eV or less at the conduction-band bottom), under the conditions of growth that favour the defect most, with chemical potentials, counted from the elements at 0 K, of −5.04 eV for Dy and −0.12 eV for Ag, in equilibrium with elemental Te, solid Ag₂Te from the Materials Project, solid SnSe₂ from the Materials Project, solid AgSnTe₂ (structure by analogy) and solid Dy₂Se₃ from the Materials Project. These energies put the crystal 58 meV per atom above its competing phases of other formulas, so it is taken as level with them, which narrows the chemical potentials' range or fixes them.", "At a charge of +1 the defect can capture a hole from the valence-band top, which frees 0.32 eV. Its luminescence isn't settled, since its levels aren't, so these numbers are only for information. The atoms then move, by 5.1 amu^½ Å in mass-weighted distance, and give 0.20 eV to phonons, so the emission peaks at 0.13 eV. By the forces that set off that motion, the phonons' mean energy is 13 meV, and so the Huang–Rhys factor is 15. That makes the band 0.12 eV wide at half its height in the cold, and 0.24 eV at 300 K. The two states' parabolas cross 0.02 eV up, which is the classical barrier to capture without light. Any error in HSE06's gap passes into these energies.", "At a charge of 0 at least one starting structure didn't settle, or rearranged the whole cell, and is left out. The 4f electrons of Dy are held in the core, so any band edge, level or trapping that they would bring is left out.", "These further numbers aren't settled. A state at a charge of 0 isn't counted, since the whole cell rearranged. If it is counted, then by r²SCAN+rVV10's own states, at +2, +1 and 0, the metastable (+1/0) lies 0.02 eV above the valence-band top, and (+2/0) lies 0.17 eV above the valence-band top. The formation energy in mid-gap is then 1.76 eV, under the conditions of growth that favour the defect most. At a charge of +1 the search for a trapped electron found one that is bound by 0.26 eV, but only 20% of it lies on its leading atom. The distortion that traps the electron costs 0.19 eV, so that its light would peak at 0.08 eV."]}, "run_times": {"this_property": ["Our DFT code, r²SCAN single point, 2 runs (12 atoms): 32 s (36 k-points) and 43 s (5×5×5 k-mesh) on 4 vCPUs (Intel Xeon).", "Our DFT code, r²SCAN single point with band energies, 2 runs (12 atoms, 72 k-points): 37 s (bands at 11 k-points) and 3.5 min (bands at 76 k-points) on 4 vCPUs.", "Our DFT code, HSE06 single point with band energies, 2 runs (12 atoms, 48 k-points): 4.6 min (bands at 2 k-points) and 5.1 min (bands at 4 k-points) on 16 vCPUs (AMD EPYC).", "Our DFT code, HSE06 single point (12 atoms, 48 k-points): 3.4 min on 16 vCPUs (AMD EPYC).", "Our DFT code, r²SCAN single point with band energies (12 atoms, 64 k-points, bands at 4 k-points): 21 s on 4 vCPUs (AMD EPYC).", "Our DFT code, r²SCAN DFPT permittivity and Born charges with their ground state (12 atoms, 3×3×3 k-mesh): 3.4 min on 16 vCPUs (AMD EPYC).", "Our DFT code, r²SCAN DFPT Γ-point phonons with their ground state (12 atoms, 3×3×3 k-mesh): 40 min on 16 vCPUs (AMD EPYC).", "pydefect, finite-size charge corrections, 15 runs: 2 to 4 s each on 4 vCPUs (AMD EPYC), summing to 34 s.", "Its runs, timed or not, include those on the perfect crystal, and any on an element, but not those behind its hull of competing phases."]}}